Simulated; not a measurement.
{"formula": "Ga2O3", "space_group": "C2/m", "property": "relaxed structure and ground state", "method": {"name": "MS2", "program": "VASP 6.6.1", "in_general": "The crystal is relaxed with density functional theory in VASP, a plane-wave PAW code, using MS2, a meta-GGA functional, with spin. DFT starts from a learned potential's guess (PET-MAD or PET-OMat) where that lies near the starting structure, and from the starting structure too where the guess goes far. A few collinear magnetic orders are tried wherever a moment survives, and the relaxation keeps the starting symmetry unless such an order lowers it. All this is at 0 K, for perfectly ordered crystals, without zero-point energy, spin–orbit coupling, a Hubbard U or long-range dispersion forces. VASP gives the energies, forces and stresses, and our own optimiser moves the atoms and the cell, with the stress corrected for the finite cutoff. In our tests, runs on one structure settled in states up to 0.17 eV per atom apart, and volumes were up to 8% too small."}, "structure": {"cell": {"a": 12.277, "b": 3.049, "c": 5.82, "beta": 103.76}, "sites": [["Ga", "4i", 0.0909, 0, 0.2958], ["Ga", "4i", 0.3413, 0, 0.1854], ["O", "4i", 0.1655, 0, 0.6103], ["O", "4i", 0.1732, 0, 0.0626], ["O", "4i", 0.4962, 0, 0.7555]], "relaxed_in": "MS2", "starting_structure": "a measured one from the Crystallography Open Database", "before_relaxation": {"space_group": "C2/m", "cell": {"a": 12.214, "b": 3.037, "c": 5.798, "beta": 103.83}, "sites": [["Ga", "4i", 0.0905, 0, 0.2946], ["Ga", "4i", 0.3413, 0, 0.186], ["O", "4i", 0.1645, 0, 0.6098], ["O", "4i", 0.1733, 0, 0.0632], ["O", "4i", 0.4959, 0, 0.7566]]}}, "values": {"volume_Å3_per_atom": 10.58, "density_g_per_cm3": 5.88, "formation_energy_eV_per_atom": -1.894, "band_gap_eV": 2.46, "least_direct_gap_eV": 2.47, "magnetic_order": "none"}, "measured": ["Measured at 273 K: a = 12.214 Å, b = 3.037 Å, c = 5.798 Å and β = 103.83° (Åhman et al., Acta Crystallographica C, 1996; COD 2004987). The relaxed volume is 1.3% larger. In the measured cell, the relaxed fractional coordinates put every atom within 0.02 Å of its measured place."], "notes_on_the_results": {"notes": ["Relaxed Ga₂O₃: space group C2/m, 10 atoms in the primitive cell, 10.58 Å³ per atom, 5.88 g/cm³", "Neighbours: Ga1 has 4 O (1 at 1.84, 2 at 1.85 and 1 at 1.88 Å) [GaO₄ tetrahedron, angles 106 to 120°]. Ga2 has 6 O at 1.94 to 2.08 Å [GaO₆ octahedron, angles 81 to 103°]. O1 has 3 Ga (1 at 1.84 and 2 at 1.95 Å). O2 has 4 Ga (1 at 1.88, 1 at 2.02 and 2 at 2.08 Å). O3 has 3 Ga (2 at 1.85 and 1 at 1.94 Å). The shortest Ga–Ga distance is 3.05 Å.", "Formation energy: −1.894 eV per atom, from α-Ga (space group Cmce) and O₂ molecules.", "Magnetism: no moments survive from a start with parallel spins.", "Band gap (MS2): 2.46 eV, indirect, from a point near k = (0.95, 0.11, −0.49) to Γ. The least direct gap is 2.47 eV, at Γ. Here k is in the reciprocal axes of the conventional cell."]}, "run_times": {"this_calculation": ["VASP, MS2 single point, 2 runs (10 atoms): 3.0 min (60 k-points, spin-polarised, light settings) and 6.4 min (200 k-points) on 4 vCPUs.", "The learned potential PET-OMat, finite-difference Hessian to precondition DFT's relaxation (10 atoms): 11 s on 4 vCPUs (AMD EPYC).", "VASP, MS2 relaxation (10 atoms, 60 k-points, 4 steps): 4.4 min on 16 vCPUs (AMD EPYC).", "VASP, MS2 single point with band energies (10 atoms, 96 k-points, bands at 221 k-points): 3.2 min on 16 vCPUs (AMD EPYC).", "Together these used 2.7 vCPU-hours."]}}